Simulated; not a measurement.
{"formula": "ZnP2O6", "space_group": "C2/c", "property": "point defect", "of": {"defect": "interstitial H"}, "method": {"name": "HSE06 supercell at one k-point, with the atoms held where r²SCAN left them after a search in PBEsol, and corrected for its size", "program": "VASP 6.6.1, with our DFT code for the band gap and the permittivities, and pydefect 0.10.1 for the correction", "known_error": "Hydrogen's levels were 0.09 eV from measured ones on average in eight semiconductors, though in wide gaps it came out deep where a shallow state is also seen."}, "notes": ["Charges from +1 to −1 were calculated, in a supercell of 72 atoms whose images lie 9.8 Å apart. There, at one mean-value k-point, away from Γ, VASP relaxed twelve defect structures with PBEsol, and then, with r²SCAN, the best at each charge that the defect held. A relaxation stops, often at its first step in the second functional, once it is predicted to gain under 4 meV more in the first or 8 meV in the second, and that gain is counted. One that runs out of steps may have up to 50 meV left. The size correction (after Kumagai and Oba) uses a static permittivity of 5.6 to 7.5 by axis.", "Only its likeliest places were calculated, so a lower one may have been missed. Only the nearest neighbours are listed, so longer bonds may be left out.", "The remaining notes are on the crystal's structure and ground state.", "The gap in r²SCAN is typically 20 to 30% too narrow, by our tests."], "caution": "Some of these results are doubtful; see the notes after them.", "values": {"host_band_gap_eV": 7.08, "stable_charges": [1, -1], "transition_levels": [{"charges": "+1/-1", "above_valence_band_eV": 4.84, "below_conduction_band_eV": 2.24}]}, "structure": {"cell": {"a": 9.752, "b": 8.874, "c": 4.982, "beta": 108.44}, "sites": [["Zn", "4e", 0, 0.117, 0.25], ["P", "8f", 0.2132, 0.4101, 0.241], ["O", "8f", 0.125, 0.0734, 0.6578], ["O", "8f", 0.148, 0.494, 0.4584], ["O", "8f", 0.1495, 0.2571, 0.191]], "relaxed_in": "r²SCAN", "starting_structure": "a measured one from the Crystallography Open Database"}, "ground_state": {"method": "r²SCAN", "program": "our DFT code", "energy_above_hull_meV_per_atom": 0, "magnetic_order": "none"}, "notes_on_the_results": {"notes": ["VASP then ran HSE06 on three of the defect's structures and on the perfect cell, with the atoms held. Those are the states that were stable in r²SCAN or might become so, and the hybrid hasn't tested any other charge. The valence-band top is the perfect cell's highest level, moved by r²SCAN's step from its k-point to the true top, and the gap of 7.1 eV is HSE06's by our DFT code.", "As the Fermi level rises through the gap, the defect's charge goes from +1 to −1. (+1/−1) lies 4.84 eV above the valence-band top and 2.24 eV below the conduction-band bottom. It takes more than one electron at once (negative U), and there the charge 0 lies 1.49 eV higher.", "Counting from the valence-band top, the study from r²SCAN's energies, in the same gap, has (+1/−1) at 4.73 eV.", "At a charge of +1, it has 1 O at 1.04 Å. At a charge of −1, it has 1 P at 1.38 Å.", "HSE06 often makes so wide a gap too narrow, by a few tenths of an eV or, in the widest, by over 2 eV, so levels may lie further from one edge or both than is given, and one just inside the true gap may be missed."]}, "run_times": {"this_property": ["Our DFT code, r²SCAN single point (18 atoms, 48 k-points): 9 s on 4 vCPUs (AMD EPYC).", "Our DFT code, HSE06 single point with band energies (18 atoms, 30 k-points, bands at 3 k-points): 57 s on 16 vCPUs (AMD EPYC).", "Our DFT code, r²SCAN single point with band energies (18 atoms, 90 k-points, bands at 4 k-points): 16 s on 4 vCPUs (AMD EPYC).", "Our DFT code, r²SCAN DFPT Γ-point phonons, permittivity and Born charges with their ground state (18 atoms, 48 k-points, further k-points of its own for the field's response): 29 s on 16 vCPUs (AMD EPYC).", "pydefect, finite-size charge corrections, 14 runs: 2 to 3 s each on 4 vCPUs (AMD EPYC), summing to 30 s.", "Its runs, timed or not, include those on the perfect crystal, and the semilocal search for the defect's structures."]}}